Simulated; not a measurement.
{"formula": "Sr6Ca2CuCo7O24", "space_group": "P1", "property": "relaxed structure and formation energy", "method": {"name": "r²SCAN+U (U = 2.3 eV on Co)", "program": "dft", "known_error": "On oxides and halides with a U in our tests, it missed measured formation enthalpies by 0.03 eV per atom and volumes by 1% on average. Its competing phases and elements may have used any of our builds. Put on one zero, their energies agreed within 0.13 meV per atom in nine of ten, but about one magnetic run in fifty ended in another state."}, "notes": ["DFT took every step of the relaxation. No distortion of lower symmetry was looked for, except any that an order of spins or orbitals brings, so the crystal may be unstable against one.", "The hull is built from a list of measured and predicted phases of these elements, in the same method. Most of those were relaxed by a learned potential and then loosely by DFT, which in a few left the potential's cell as it was.", "The energies of the metals with a U, and of O₂, F₂ and Cl₂, each have a shift that is fitted to measured formation enthalpies.", "The states at the Fermi level are averaged over about 0.1 eV.", "A label such as Sr1 counts that element's sites, in the structure's order.", "r²SCAN binds monovalent Cu in oxides too weakly against divalent Cu and the metal, by about 0.1 eV for each Cu atom in our test against measurement. So it makes Cu₂O unstable against CuO and Cu, though the real one is stable.", "r²SCAN+U can choose the wrong magnetic order, or give one to a crystal that really has none.", "With a U, an order of the d orbitals can distort a crystal far more than it really does."], "caution": "Some of these results are doubtful; see the notes after them.", "structure": {"cell": {"a": 7.612, "b": 7.639, "c": 7.659, "alpha": 90.26, "beta": 90.14, "gamma": 90.05}, "sites": [["Sr", "1a", 0, 0, 0], ["Sr", "1a", 0.0026, 0.5007, 0.0011], ["Sr", "1a", 0.0061, 0.0043, 0.4975], ["Sr", "1a", 0.0105, 0.5032, 0.4993], ["Sr", "1a", 0.4959, 0.9968, 0.9992], ["Sr", "1a", 0.5018, 0.5027, 0.4995], ["Ca", "1a", 0.4859, 0.4961, 0.0006], ["Ca", "1a", 0.4961, 0.0006, 0.4941], ["Cu", "1a", 0.2529, 0.2504, 0.2493], ["Co", "1a", 0.2545, 0.2513, 0.7494], ["Co", "1a", 0.2536, 0.7508, 0.2486], ["Co", "1a", 0.2536, 0.7522, 0.7489], ["Co", "1a", 0.7472, 0.7514, 0.7486], ["Co", "1a", 0.7484, 0.7505, 0.2484], ["Co", "1a", 0.7489, 0.2511, 0.7496], ["Co", "1a", 0.7495, 0.2519, 0.249], ["O", "1a", 0.003, 0.2259, 0.7496], ["O", "1a", 0.0029, 0.7558, 0.2795], ["O", "1a", 0.0178, 0.7722, 0.7268], ["O", "1a", 0.2256, 0.7621, 0.9999], ["O", "1a", 0.2271, 0.5008, 0.7592], ["O", "1a", 0.2502, 0.5073, 0.2396], ["O", "1a", 0.2542, 0.2429, 0.9924], ["O", "1a", 0.256, 0.2574, 0.5065], ["O", "1a", 0.2662, 0.994, 0.2616], ["O", "1a", 0.2844, 0.7477, 0.4991], ["O", "1a", 0.2895, 0.0015, 0.7324], ["O", "1a", 0.4886, 0.722, 0.782], ["O", "1a", 0.5001, 0.2894, 0.7571], ["O", "1a", 0.5013, 0.7368, 0.2067], ["O", "1a", 0.5123, 0.2572, 0.2467], ["O", "1a", 0.7099, 0.7683, 0.4971], ["O", "1a", 0.7295, 0.9845, 0.756], ["O", "1a", 0.7427, 0.9874, 0.2423], ["O", "1a", 0.744, 0.2399, 0.5161], ["O", "1a", 0.7489, 0.2618, 0.9832], ["O", "1a", 0.7561, 0.5154, 0.2598], ["O", "1a", 0.7707, 0.5203, 0.7361], ["O", "1a", 0.7814, 0.7445, 0.9998], ["O", "1a", 0.9895, 0.247, 0.2504]], "relaxed_in": "r²SCAN+U (U = 2.3 eV on Co)", "before_relaxation": {"source": "a calculated one from the Materials Project", "space_group": "Cmm2", "cell": {"a": 10.883, "b": 10.885, "c": 7.71}, "sites": [["Sr", "4d", 0.2494, 0, 0], ["Sr", "4d", 0.2493, 0, 0.4976], ["Sr", "4e", 0, 0.2496, 0.0001], ["Ca", "4e", 0, 0.2493, 0.497], ["Cu", "2a", 0, 0, 0.2496], ["Co", "2a", 0, 0, 0.7476], ["Co", "2b", 0, 0.5, 0.2496], ["Co", "2b", 0, 0.5, 0.7474], ["Co", "4c", 0.25, 0.25, 0.2499], ["Co", "4c", 0.25, 0.25, 0.7478], ["O", "2a", 0, 0, 0.5024], ["O", "2a", 0, 0, 0.9943], ["O", "2b", 0, 0.5, 0.0041], ["O", "2b", 0, 0.5, 0.4943], ["O", "4c", 0.25, 0.25, 0.5015], ["O", "4c", 0.25, 0.25, 0.996], ["O", "8f", 0.1231, 0.3749, 0.252], ["O", "8f", 0.1244, 0.3745, 0.746], ["O", "8f", 0.1253, 0.1277, 0.7457], ["O", "8f", 0.1257, 0.1282, 0.252]]}}, "values": {"formation_energy_eV_per_atom": -1.841, "energy_above_hull_meV_per_atom": 94, "band_gap_eV": 0.0, "states_at_fermi_level_per_eV_per_atom": 0.22, "unenhanced_sommerfeld_coefficient_mJ_per_K2_per_mol_of_atoms": 0.51, "density_g_per_cm3": 5.47, "volume_Å3_per_atom": 11.13, "magnetic_order": "ferrimagnetic", "kind_of_order_is_decided_in_this_method": true, "net_moment_μB_per_formula_unit": 18.89, "dimensions_of_bonding": 3, "is_polar": true, "nearest_neighbours_Å": {"Co–O": 1.78, "Cu–O": 1.96, "Ca–O": 2.41, "Sr–O": 2.5}, "neighbours": {"Sr1, Sr2, Sr3 and Sr4": "12 O at 2.50 to 3.06 Å [SrO₁₂ cuboctahedron]", "Sr5 and Sr6": "12 O at 2.50 to 2.91 Å [SrO₁₂ cuboctahedron]", "Ca1": "12 O at 2.41 to 2.98 Å [CaO₁₂ cuboctahedron]", "Ca2": "11 O at 2.41 to 2.98 Å [1 more O at 3.07 Å]", "Cu": "6 O at 1.96 to 2.01 Å [CuO₆ octahedron]", "Co1, Co2, Co3 and Co5": "6 O at 1.80 to 1.95 Å [CoO₆ octahedron, angles 86 to 93°]", "Co4 and Co6": "6 O at 1.78 to 2.07 Å [CoO₆ octahedron, uneven bonds, angles 86 to 95°]", "Co7": "6 O at 1.81 to 2.05 Å [CoO₆ octahedron, uneven bonds]", "O1 and O2": "2 Co at 1.92 to 1.95 Å (166 to 169° apart) and 4 Sr at 2.52 to 2.88 Å", "O3": "2 Co at 1.81 and 2.07 Å (166° apart) and 4 Sr at 2.50 to 2.96 Å", "O4, O5, O18 and O21": "2 Co at 1.80 to 2.02 Å (166 to 176° apart), 3 Sr at 2.50 to 2.89 Å and 1 Ca at 2.70 to 2.86 Å", "O6, O7, O8 and O9": "1 Co at 1.86 Å, 1 Cu at 1.96 to 1.97 Å (Co–O–Cu 172 to 177°), 1 Ca at 2.49 to 2.68 Å and 3 Sr at 2.62 to 2.85 Å", "O10 and O11": "2 Co at 1.93 Å (162 to 166° apart), 3 Sr at 2.50 to 3.01 Å and 1 Ca at 2.41 to 2.51 Å", "O12": "2 Co at 1.82 and 2.00 Å (159° apart), 1 Ca at 2.41 Å and 2 Sr at 2.67 and 2.73 Å", "O13 and O14": "2 Co at 1.89 to 1.92 Å (160 to 162° apart), 2 Ca (1 at 2.42 to 2.44 and 1 at 2.98 Å) and 2 Sr (1 at 2.55 to 2.56 and 1 at 2.87 to 2.91 Å)", "O15": "1 Co at 1.81 Å, 1 Cu at 1.98 Å (Co–O–Cu 177°), 2 Ca at 2.64 and 2.74 Å and 2 Sr at 2.69 and 2.74 Å", "O16": "2 Co at 1.93 and 1.95 Å (161° apart), 1 Ca at 2.41 Å and 3 Sr (1 at 2.57, 1 at 2.89 and 1 at 3.06 Å)", "O17, O19 and O20": "2 Co (1 at 1.79 and 1 at 2.04 to 2.05 Å) (171 to 175° apart), 3 Sr at 2.58 to 2.90 Å and 1 Ca at 2.63 to 2.69 Å", "O22": "2 Co at 1.78 and 2.07 Å (168° apart), 3 Sr (1 at 2.58, 1 at 2.69 and 1 at 2.73 Å) and 1 Ca at 2.98 Å", "O23": "2 Co at 1.92 and 1.94 Å (164° apart), 3 Sr (1 at 2.51, 1 at 2.56 and 1 at 2.91 Å) and 1 Ca at 2.94 Å", "O24": "1 Co at 1.83 Å, 1 Cu at 2.01 Å (Co–O–Cu 178°) and 4 Sr (1 at 2.66, 1 at 2.69 and 2 at 2.73 Å)"}, "shortest_distances_of_other_pairs_Å": {"Ca–Co": 3.2, "Ca–Cu": 3.22, "Sr–Co": 3.24, "Sr–Cu": 3.27, "Sr–Ca": 3.68, "Sr–Sr": 3.74, "Co–Co": 3.76, "Cu–Co": 3.78}, "lowest_mixture_of_other_formulas": [{"formula": "CaCo2O4", "space_group": "Pmmn", "share_of_atoms": 0.35, "formation_energy_eV_per_atom": -1.879, "structure_is_from": "the Materials Project"}, {"formula": "SrO2", "space_group": "C2/c", "share_of_atoms": 0.249, "formation_energy_eV_per_atom": -2.196, "structure_is_from": "OQMD"}, {"formula": "Sr6Co5O15", "space_group": "R3", "share_of_atoms": 0.177, "formation_energy_eV_per_atom": -2.112, "structure_is_from": "the Materials Project"}, {"formula": "SrCo3O6", "space_group": "C2", "share_of_atoms": 0.136, "formation_energy_eV_per_atom": -1.619, "structure_is_by_analogy": true}, {"formula": "SrCu2O4", "space_group": "I4_1/a", "share_of_atoms": 0.087, "formation_energy_eV_per_atom": -1.552, "structure_is_by_analogy": true}], "energy_above_that_mixture_meV_per_atom": 94}, "notes_on_the_results": {"notes": ["The crystal's relaxation began in space group Cmm2 with 40 atoms in the primitive cell, and didn't keep that symmetry.", "Through their 12 O, Sr1 and Sr4 each share faces with 6 Sr, 1 Cu and 7 Co, and corners with 4 Sr and 8 Ca. Through their 12 O, Sr2 and Sr3 each share faces with 4 Sr, 2 Ca, 1 Cu and 7 Co, and corners with 12 Sr. Through their 12 O, Sr5 and Sr6 each share faces with 2 Sr, 4 Ca, 1 Cu and 7 Co, and corners with 12 Sr. Through its 12 O, Ca1 shares faces with 6 Sr, 1 Cu and 7 Co, and corners with 8 Sr and 3 Ca. Through its 11 O, Ca2 shares faces with 6 Sr, 1 Cu and 5 Co, edges with 2 Co, and corners with 8 Sr and 3 Ca. Through its 6 O, Cu shares faces with 6 Sr and 2 Ca, and corners with 6 Co. Through its 6 O, each Co shares faces with 6 Sr and 1 to 2 Ca, an edge with 0 to 1 Ca, and corners with 0 to 2 Cu and 4 to 6 Co (Co–O–Co 159 to 176°).", "Started from a learned potential's guess instead, DFT relaxes the crystal into another form, which isn't clearly lower.", "The formation energy is relative to fcc Sr (ferromagnetic in r²SCAN, unlike the real metal; the moments lower that metal by about 8 meV per Sr atom), fcc Ca, fcc Cu, Co's fitted energy and O₂'s fitted energy.", "The SrO₂ in the mixture lies 9 meV per atom below a measured form, which is in space group I4/mmm (COD 1010114).", "No other structure of this formula was found to lie lower.", "Occupations of the d shells' natural orbitals, out of 1 for each spin, with U = 2.3 eV on Co: Co7, majority 1.00 × 3, 0.96, 0.89 and minority 0.98, 0.43, 0.26, 0.25, 0.19; Co3, majority 1.00 × 3, 0.85, 0.80 and minority 0.99, 0.44, 0.32, 0.29, 0.27; Co4, majority 1.00 × 3, 0.91, 0.79 and minority 0.99, 0.43, 0.32, 0.30, 0.23; Co1, majority 1.00 × 3, 0.84, 0.82 and minority 0.99, 0.49, 0.30, 0.26, 0.25. Other sites are left out.", "The electrons with a U may settle in several states, and this is the lowest that a search found in this cell. The orbitals with a U have less symmetry than the starting structure, and the atoms were free to follow.", "The crystal comes out as a metal with its U, which suits insulators: a U favours moments, and an order of charges or orbitals that would open a gap can be missed."]}, "run_times": {"relaxation_and_ground_state": ["The learned potential PET-OMat, first guess at the structure, which DFT may not use (40 atoms): 12 s on 4 vCPUs (AMD EPYC).", "r²SCAN+U single point, 171 runs: from 18 s (40 atoms, 16 k-points, spin-polarised, light settings) to 11 min (80 atoms, 48 k-points, spin-polarised, light settings) on 16 vCPUs, summing to 5.2 h.", "r²SCAN+U single point (80 atoms, 128 k-points, spin-polarised): 16 min on 32 vCPUs (AMD EPYC).", "r²SCAN+U search for the lowest filling of the orbitals, 5 runs (spin-polarised, light settings): from 1.8 min (80 atoms, 4 k-points) to 18 min (40 atoms, 8 k-points) on 16 vCPUs, summing to 45 min.", "r²SCAN+U search for the lowest filling of the orbitals (40 atoms, 8 k-points, spin-polarised, light settings): 92 s on 4 vCPUs (AMD EPYC).", "r²SCAN+U single point, 41 runs (spin-polarised): from 88 s (40 atoms, 3×3×3 k-mesh) to 23 min (80 atoms, 48 k-points, light settings) on 16 vCPUs, summing to 5.4 h.", "r²SCAN+U single point, 3 runs (80 atoms, spin-polarised): from 16 min (36 k-points, light settings) to 61 min (128 k-points) on 32 vCPUs, summing to 1.7 h.", "r²SCAN+U relaxation, 16 runs: from 1.9 min (40 atoms, 32 k-points, spin-polarised, 9 steps) to 28 min (80 atoms, 48 k-points, spin-polarised, 16 steps) on 16 vCPUs, summing to 2.5 h.", "r²SCAN+U relaxation, 2 runs (80 atoms, 128 k-points, spin-polarised): 18 min (10 steps) and 34 min (9 steps) on 32 vCPUs.", "r²SCAN+U single point, with its SCF unconverged, 2 runs (80 atoms, 36 k-points, spin-polarised, light settings): 15 to 17 min each on 16 vCPUs (AMD EPYC).", "r²SCAN+U single point with band energies, 2 runs (40 atoms, 200 k-points, spin-polarised): 2.8 min (bands at 14 k-points) and 7.0 min (bands at 220 k-points) on 16 vCPUs (AMD EPYC).", "Together these used 322 vCPU-hours."]}}